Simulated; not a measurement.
{"series": "Ions by the loss of X from HfCp2X, in the gas", "what_changes": "the ligand X", "about": "These values are gathered from the members' own records, and the series may have further members that aren't given here. A pair of members is compared in the methods that have both. The methods disagree on it if two put it in opposite orders, each by more than any stated margin, and it's otherwise too close to tell if one is within that margin. Signs are counted likewise. A percentage is null where the mean size is within the margin. Agreement between methods doesn't show that they're right.", "quantities": [{"quantity": "the threshold at 0 K of dissociative attachment, with the electron on what is lost, in eV", "methods_and_checks": ["A threshold is the least energy that an electron has to bring for the parts at rest, with no barrier or resonance calculated, and a negative one means that the step gives out energy. Single points in PySCF, in a triple-zeta basis with diffuse functions (quadruple zeta for CCSD(T)), on ωB97X-D3(BJ) structures, with a shared spin–orbit shift and, unless the value is vertical, zero-point energy. A member may never have been made. Each ion has the lowest form that any start reached. Other isomers weren't searched for, and may lie lower. Thresholds of attachment aren't checked against measurements."], "members": [{"member": "e⁻ + HfCp2H → HfCp2 + H⁻ (X = H)", "note": "The singlet of HfCp2 lies too close to its triplet to be sure of its spin.", "ωB97M-V": 2.69, "PBE0-D3(BJ)": 2.64, "r²SCAN-D4": 2.59, "B2GP-PLYP-D3(BJ)": 2.82}, {"member": "e⁻ + HfCp2Me → HfCp2 + CH3⁻ (X = Me)", "note": "The singlet of HfCp2 lies too close to its triplet to be sure of its spin.", "ωB97M-V": 3.25, "PBE0-D3(BJ)": 3.17, "r²SCAN-D4": 3.12, "B2GP-PLYP-D3(BJ)": 3.26}, {"member": "e⁻ + HfCp2F → HfCp2 + F⁻ (X = F)", "note": "The singlet of HfCp2 lies too close to its triplet to be sure of its spin.", "ωB97M-V": 3.55, "PBE0-D3(BJ)": 3.43, "r²SCAN-D4": 3.55, "B2GP-PLYP-D3(BJ)": 3.49}, {"member": "e⁻ + HfCp2Cl → HfCp2 + Cl⁻ (X = Cl)", "note": "The singlet of HfCp2 lies too close to its triplet to be sure of its spin.", "ωB97M-V": 1.93, "PBE0-D3(BJ)": 1.85, "r²SCAN-D4": 1.85, "B2GP-PLYP-D3(BJ)": 1.99}, {"member": "e⁻ + HfCp2Br → HfCp2 + Br⁻ (X = Br)", "note": "The singlet of HfCp2 lies too close to its triplet to be sure of its spin.", "ωB97M-V": 1.57, "PBE0-D3(BJ)": 1.49, "r²SCAN-D4": 1.46, "B2GP-PLYP-D3(BJ)": 1.67}, {"member": "e⁻ + HfCp2(NH2) → HfCp2 + NH2⁻ (X = NH2, amido)", "note": "The singlet of HfCp2 lies too close to its triplet to be sure of its spin.", "ωB97M-V": 3.96, "PBE0-D3(BJ)": 3.89, "r²SCAN-D4": 3.89, "B2GP-PLYP-D3(BJ)": 3.97}, {"member": "e⁻ + HfCp2(OH) → HfCp2 + OH⁻ (X = OH, hydroxo)", "note": "The singlet of HfCp2 lies too close to its triplet to be sure of its spin.", "ωB97M-V": 3.86, "PBE0-D3(BJ)": 3.76, "r²SCAN-D4": 3.81, "B2GP-PLYP-D3(BJ)": 3.82}, {"member": "e⁻ + HfCp2(OMe) → HfCp2 + OCH3⁻ (X = OMe, methoxo)", "note": "The singlet of HfCp2 lies too close to its triplet to be sure of its spin.", "ωB97M-V": 3.6, "PBE0-D3(BJ)": 3.45, "r²SCAN-D4": 3.48, "B2GP-PLYP-D3(BJ)": 3.65}], "agreement": {"margin": 0.05, "all methods": {"on_each_member's_sign": {"agree": 8, "disagree": 0}, "on_each_pair's_order": {"agree": 27, "disagree": 1}}, "PBE0-D3(BJ) against ωB97M-V": {"on_each_member's_sign": {"agree": 8, "disagree": 0}, "on_each_pair's_order": {"agree": 27, "disagree": 0, "too_close_to_tell": 1}, "mean_difference": -0.0912, "mean_absolute_difference_as_percent_of_the_mean_size": 3.0, "mean_absolute_difference_in_changes_between_members_as_percent_of_their_mean_size": 3.4}, "r²SCAN-D4 against ωB97M-V": {"on_each_member's_sign": {"agree": 8, "disagree": 0}, "on_each_pair's_order": {"agree": 27, "disagree": 0, "too_close_to_tell": 1}, "mean_difference": -0.0825, "mean_absolute_difference_as_percent_of_the_mean_size": 2.7, "mean_absolute_difference_in_changes_between_members_as_percent_of_their_mean_size": 4.8}, "B2GP-PLYP-D3(BJ) against ωB97M-V": {"on_each_member's_sign": {"agree": 8, "disagree": 0}, "on_each_pair's_order": {"agree": 27, "disagree": 0, "too_close_to_tell": 1}, "mean_difference": 0.0325, "mean_absolute_difference_as_percent_of_the_mean_size": 1.9, "mean_absolute_difference_in_changes_between_members_as_percent_of_their_mean_size": 7.5}}}, {"quantity": "the threshold at 0 K of dissociative ionisation, in eV", "methods_and_checks": ["A threshold is the least energy that an electron has to bring for the parts at rest, with no barrier or resonance calculated, and a negative one means that the step gives out energy. Single points in PySCF, in a triple-zeta basis with diffuse functions (quadruple zeta for CCSD(T)), on ωB97X-D3(BJ) structures, with a shared spin–orbit shift and, unless the value is vertical, zero-point energy. A member may never have been made. Each ion has the lowest form that any start reached. Other isomers weren't searched for, and may lie lower. The check that follows covers only the members that are marked as within it. On 16 measured thresholds of dissociative ionisation (of halomethanes, three hydrides and three carbonyls), ωB97M-V is off by a mean of 0.25 eV (2.1%), which passes the limit of 3% that was set beforehand, as do its trends."], "members": [{"member": "e⁻ + HfCp2H → HfCp2⁺ + H + 2 e⁻ (X = H)", "ωB97M-V": 8.68, "PBE0-D3(BJ)": 8.53, "r²SCAN-D4": 8.66, "B2GP-PLYP-D3(BJ)": 8.62}, {"member": "e⁻ + HfCp2Me → HfCp2⁺ + CH3 + 2 e⁻ (X = Me)", "ωB97M-V": 8.53, "PBE0-D3(BJ)": 8.41, "r²SCAN-D4": 8.39, "B2GP-PLYP-D3(BJ)": 8.5}, {"member": "e⁻ + HfCp2F → HfCp2⁺ + F + 2 e⁻ (X = F)", "ωB97M-V": 12.11, "PBE0-D3(BJ)": 11.96, "r²SCAN-D4": 12.23, "B2GP-PLYP-D3(BJ)": 12.14}, {"member": "e⁻ + HfCp2Cl → HfCp2⁺ + Cl + 2 e⁻ (X = Cl)", "ωB97M-V": 10.74, "PBE0-D3(BJ)": 10.67, "r²SCAN-D4": 10.81, "B2GP-PLYP-D3(BJ)": 10.79}, {"member": "e⁻ + HfCp2Br → HfCp2⁺ + Br + 2 e⁻ (X = Br)", "ωB97M-V": 10.03, "PBE0-D3(BJ)": 10.06, "r²SCAN-D4": 10.18, "B2GP-PLYP-D3(BJ)": 10.2}, {"member": "e⁻ + HfCp2(NH2) → HfCp2⁺ + NH2 + 2 e⁻ (X = NH2, amido)", "ωB97M-V": 9.86, "PBE0-D3(BJ)": 9.74, "r²SCAN-D4": 9.82, "B2GP-PLYP-D3(BJ)": 9.9}, {"member": "e⁻ + HfCp2(OH) → HfCp2⁺ + OH + 2 e⁻ (X = OH, hydroxo)", "ωB97M-V": 10.79, "PBE0-D3(BJ)": 10.64, "r²SCAN-D4": 10.82, "B2GP-PLYP-D3(BJ)": 10.85}, {"member": "e⁻ + HfCp2(OMe) → HfCp2⁺ + OCH3 + 2 e⁻ (X = OMe, methoxo)", "ωB97M-V": 10.29, "PBE0-D3(BJ)": 10.13, "r²SCAN-D4": 10.26, "B2GP-PLYP-D3(BJ)": 10.44}], "agreement": {"margin": 0.05, "all methods": {"on_each_member's_sign": {"agree": 8, "disagree": 0}, "on_each_pair's_order": {"agree": 27, "disagree": 0, "too_close_to_tell": 1}}, "PBE0-D3(BJ) against ωB97M-V": {"on_each_member's_sign": {"agree": 8, "disagree": 0}, "on_each_pair's_order": {"agree": 27, "disagree": 0, "too_close_to_tell": 1}, "mean_difference": -0.111, "mean_absolute_difference_as_percent_of_the_mean_size": 1.2, "mean_absolute_difference_in_changes_between_members_as_percent_of_their_mean_size": 4.8}, "r²SCAN-D4 against ωB97M-V": {"on_each_member's_sign": {"agree": 8, "disagree": 0}, "on_each_pair's_order": {"agree": 27, "disagree": 0, "too_close_to_tell": 1}, "mean_difference": 0.0175, "mean_absolute_difference_as_percent_of_the_mean_size": 0.7, "mean_absolute_difference_in_changes_between_members_as_percent_of_their_mean_size": 8.3}, "B2GP-PLYP-D3(BJ) against ωB97M-V": {"on_each_member's_sign": {"agree": 8, "disagree": 0}, "on_each_pair's_order": {"agree": 27, "disagree": 0, "too_close_to_tell": 1}, "mean_difference": 0.0513, "mean_absolute_difference_as_percent_of_the_mean_size": 0.7, "mean_absolute_difference_in_changes_between_members_as_percent_of_their_mean_size": 6.8}}}, {"quantity": "the threshold at 0 K of dissociative attachment, with the electron on what remains, in eV", "methods_and_checks": ["A threshold is the least energy that an electron has to bring for the parts at rest, with no barrier or resonance calculated, and a negative one means that the step gives out energy. Single points in PySCF, in a triple-zeta basis with diffuse functions (quadruple zeta for CCSD(T)), on ωB97X-D3(BJ) structures, with a shared spin–orbit shift and, unless the value is vertical, zero-point energy. A member may never have been made. Each ion has the lowest form that any start reached. Other isomers weren't searched for, and may lie lower. Thresholds of attachment aren't checked against measurements."], "members": [{"member": "e⁻ + HfCp2H → HfCp2⁻ + H (X = H)", "ωB97M-V": 3.36, "PBE0-D3(BJ)": 2.93, "r²SCAN-D4": 2.9, "B2GP-PLYP-D3(BJ)": 3.14}, {"member": "e⁻ + HfCp2Me → HfCp2⁻ + CH3 (X = Me)", "ωB97M-V": 3.21, "PBE0-D3(BJ)": 2.8, "r²SCAN-D4": 2.62, "B2GP-PLYP-D3(BJ)": 3.02}, {"member": "e⁻ + HfCp2F → HfCp2⁻ + F (X = F)", "ωB97M-V": 6.79, "PBE0-D3(BJ)": 6.35, "r²SCAN-D4": 6.46, "B2GP-PLYP-D3(BJ)": 6.65}, {"member": "e⁻ + HfCp2Cl → HfCp2⁻ + Cl (X = Cl)", "ωB97M-V": 5.42, "PBE0-D3(BJ)": 5.07, "r²SCAN-D4": 5.05, "B2GP-PLYP-D3(BJ)": 5.31}, {"member": "e⁻ + HfCp2Br → HfCp2⁻ + Br (X = Br)", "ωB97M-V": 4.71, "PBE0-D3(BJ)": 4.45, "r²SCAN-D4": 4.42, "B2GP-PLYP-D3(BJ)": 4.71}, {"member": "e⁻ + HfCp2(NH2) → HfCp2⁻ + NH2 (X = NH2, amido)", "ωB97M-V": 4.54, "PBE0-D3(BJ)": 4.13, "r²SCAN-D4": 4.05, "B2GP-PLYP-D3(BJ)": 4.42}, {"member": "e⁻ + HfCp2(OH) → HfCp2⁻ + OH (X = OH, hydroxo)", "ωB97M-V": 5.47, "PBE0-D3(BJ)": 5.04, "r²SCAN-D4": 5.06, "B2GP-PLYP-D3(BJ)": 5.37}, {"member": "e⁻ + HfCp2(OMe) → HfCp2⁻ + OCH3 (X = OMe, methoxo)", "ωB97M-V": 4.97, "PBE0-D3(BJ)": 4.52, "r²SCAN-D4": 4.5, "B2GP-PLYP-D3(BJ)": 4.95}], "agreement": {"margin": 0.05, "all methods": {"on_each_member's_sign": {"agree": 8, "disagree": 0}, "on_each_pair's_order": {"agree": 27, "disagree": 0, "too_close_to_tell": 1}}, "PBE0-D3(BJ) against ωB97M-V": {"on_each_member's_sign": {"agree": 8, "disagree": 0}, "on_each_pair's_order": {"agree": 27, "disagree": 0, "too_close_to_tell": 1}, "mean_difference": -0.397, "mean_absolute_difference_as_percent_of_the_mean_size": 8.3, "mean_absolute_difference_in_changes_between_members_as_percent_of_their_mean_size": 4.8}, "r²SCAN-D4 against ωB97M-V": {"on_each_member's_sign": {"agree": 8, "disagree": 0}, "on_each_pair's_order": {"agree": 27, "disagree": 0, "too_close_to_tell": 1}, "mean_difference": -0.426, "mean_absolute_difference_as_percent_of_the_mean_size": 8.9, "mean_absolute_difference_in_changes_between_members_as_percent_of_their_mean_size": 8.4}, "B2GP-PLYP-D3(BJ) against ωB97M-V": {"on_each_member's_sign": {"agree": 8, "disagree": 0}, "on_each_pair's_order": {"agree": 27, "disagree": 0, "too_close_to_tell": 1}, "mean_difference": -0.112, "mean_absolute_difference_as_percent_of_the_mean_size": 2.3, "mean_absolute_difference_in_changes_between_members_as_percent_of_their_mean_size": 6.5}}}]}